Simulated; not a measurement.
{"formula": "ScAg3", "space_group": "Pm-3n", "property": "Bader charges", "method": {"name": "r²SCAN, with Bader's analysis of the density", "program": "our DFT code", "known_error": "In our tests on over 100 crystals, our DFT code's and VASP's mean charges of an element differed by 0.01 e in the median, and by about 0.3 e at most, in perchlorates, where our DFT code's match a calculation with all the electrons."}, "notes": ["A Bader charge is not an oxidation state: in a salt it's usually smaller, and in an alloy it also counts how the atoms share the space.", "Our own script averages the atoms' charges, and gives any maximum of the density on a bond between two like atoms of a non-metal or metalloid to those atoms.", "Electrons between the atoms, as in an electride, count as an atom's unless the density has a maximum there."], "values": {"mean_charges_e": {"Sc": 1.59, "Ag": -0.53}, "mean_basin_volumes_Å3": {"Sc": 11.3, "Ag": 20.4}}, "structure": {"cell": {"a": 5.258}, "sites": [["Sc", "2a", 0, 0, 0], ["Ag", "6c", 0.25, 0, 0.5]], "relaxed_in": "r²SCAN", "starting_structure": "a calculated one from the Alexandria database"}, "ground_state": {"method": "r²SCAN", "program": "our DFT code", "energy_above_hull_meV_per_atom": 37, "magnetic_order": "none"}, "notes_on_the_results": {"notes": ["The remaining notes are on the crystal's structure and ground state.", "Another structure of this formula, one from OQMD in space group Pmmn, lies 19 meV per atom below the crystal."]}, "run_times": {"this_property": ["Our DFT code, r²SCAN single point with Bader charges (8 atoms, 686 k-points): 14 s on 4 vCPUs (Intel Xeon)."]}}